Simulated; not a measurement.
{"formula": "NaB15", "space_group": "Imma", "property": "relaxed structure and ground state", "method": {"name": "SCAN", "program": "VASP 6.6.1", "in_general": "The crystal is relaxed with density functional theory in VASP, a plane-wave PAW code, using SCAN, a meta-GGA functional, with spin. DFT starts from a learned potential's guess (PET-MAD or PET-OMat) where that lies near the starting structure, and from the starting structure too where the guess goes far. A few collinear magnetic orders are tried wherever a moment survives, and the relaxation keeps the starting symmetry unless such an order lowers it. All this is at 0 K, for perfectly ordered crystals, without zero-point energy, spin–orbit coupling, a Hubbard U or long-range dispersion forces. VASP gives the energies, forces and stresses, and our own optimiser moves the atoms and the cell, with the stress corrected for the finite cutoff."}, "values": {"volume_Å3_per_atom": 7.82, "density_g_per_cm3": 2.46, "formation_energy_eV_per_atom": -0.074, "band_gap_eV": 0.0, "magnetic_order": "none"}, "structure": {"cell": {"a": 5.822, "b": 10.238, "c": 8.395}, "sites": [["Na", "4e", 0, 0.25, 0.162], ["B", "4e", 0, 0.25, 0.7554], ["B", "8h", 0, 0.1023, 0.6515], ["B", "8h", 0, 0.1453, 0.8964], ["B", "8h", 0, 0.1649, 0.4523], ["B", "16j", 0.1606, 0.0472, 0.3343], ["B", "16j", 0.2473, 0.0814, 0.5358]], "relaxed_in": "SCAN", "starting_structure": "a calculated one from the Materials Project", "before_relaxation": {"space_group": "Imma", "cell": {"a": 5.837, "b": 10.263, "c": 8.427}, "sites": [["Na", "4e", 0, 0.25, 0.1617], ["B", "4e", 0, 0.25, 0.7557], ["B", "8h", 0, 0.1026, 0.6514], ["B", "8h", 0, 0.1452, 0.8965], ["B", "8h", 0, 0.1648, 0.4522], ["B", "16j", 0.1605, 0.0471, 0.3343], ["B", "16j", 0.2473, 0.0815, 0.5357]]}}, "notes_on_the_results": {"notes": ["Relaxed NaB₁₅: space group Imma, 32 atoms in the primitive cell, 7.82 Å³ per atom, 2.46 g/cm³", "Neighbours: Na has 16 B at 2.47 to 2.87 Å [4 more B at 3.19 Å]. B1 has 4 B (2 at 1.60 and 2 at 1.75 Å). B2 has 7 B (6 at 1.75 to 1.80 and 1 at 2.10 Å). B3 has 5 B (3 at 1.60 to 1.71 and 2 at 2.10 to 2.14 Å) and 1 Na at 2.47 Å. B4 has 6 B (1 at 1.74, 1 at 1.79 and 4 at 1.82 Å) and 1 Na at 2.59 Å. B5 has 6 B at 1.76 to 1.87 Å and 2 Na at 2.70 and 2.87 Å. B6 has 6 B at 1.71 to 1.82 Å and 1 Na at 2.81 Å. The shortest Na–Na distance is 3.26 Å.", "Formation energy: −0.074 eV per atom, from bcc Na (space group Im-3m) and α-rhombohedral B (space group R-3m).", "Magnetism: no moments survive from a start with parallel spins.", "Band gap (SCAN): none, or under 0.05 eV, as the valence and conduction bands touch or nearly do. The density of states at the Fermi level, averaged over about 0.1 eV, is under 0.02 per eV per atom."]}, "run_times": {"this_calculation": ["The learned potential PET-MAD, first guess at the structure, which DFT may not use (32 atoms): 14 s on 4 vCPUs (Intel Xeon).", "VASP, SCAN single point, 2 runs (32 atoms): 2.9 min (75 k-points) and 3.7 min (24 k-points, spin-polarised, light settings) on 4 vCPUs (Intel Xeon).", "The learned potential PET-OMat, finite-difference Hessian to precondition DFT's relaxation (32 atoms): 15 s on 4 vCPUs (Intel Xeon).", "VASP, SCAN relaxation (32 atoms, 75 k-points, 4 steps): 5.9 min on 16 vCPUs (AMD EPYC).", "VASP, SCAN single point with band energies (32 atoms, 75 k-points, bands at 400 k-points): 30 min on 16 vCPUs (AMD EPYC).", "Together these used 10 vCPU-hours."]}}